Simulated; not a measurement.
{"formula": "C14H20CuN4O12Zn", "space_group": "P-1", "property": "relaxed structure and formation energy", "method": {"name": "r²SCAN+rVV10", "program": "dft", "known_error": "On molecular and organic crystals with hydrogen in our tests, none with a Hubbard U, it put 14 formation energies 0.1 eV per atom below their measured enthalpies, and made volumes 5% too small, on average. Its competing phases and elements may have used one too. Put on one zero, their energies agreed within 0.13 meV per atom in nine of ten, but about one magnetic run in fifty ended in another state."}, "notes": ["The hull is built from a list of measured and predicted phases of these elements, in the same method. Most of those were relaxed by a learned potential and then loosely by DFT, which in a few left the potential's cell as it was.", "In our tests the cohesive energies of 22 transition metals missed by 0.4 eV per atom on average, and a compound carries its elements' errors in proportion.", "The formation energy leaves out zero-point energy, which matters with so much hydrogen, and in our tests those of compounds rich in N–H bonds lay 0.06 to 0.19 eV per atom below their measured enthalpies.", "An organic compound can lie far above the hull and still keep, since its bonds change only over high barriers.", "The groups are judged by their atoms' distances, and leave out bonds to metals.", "A label such as N1 counts that element's sites, in the structure's order.", "Our list of phases has no other structure of this formula, so none was compared.", "r²SCAN binds monovalent Cu in oxides too weakly against divalent Cu and the metal, by about 0.1 eV for each Cu atom in our test against measurement. So it makes Cu₂O unstable against CuO and Cu, though the real one is stable.", "Without a U, the gap in r²SCAN+rVV10 of a compound with moments on an open d shell can be several times too narrow.", "r²SCAN+rVV10 can choose the wrong magnetic order, or give one to a crystal that really has none."], "caution": "Some of these results are doubtful; see the notes after them.", "values": {"formation_energy_eV_per_atom": -0.562, "energy_above_hull_meV_per_atom": 200, "cohesive_energy_eV_per_atom": 4.67, "band_gap_eV": 1.29, "gap_is_direct": true, "least_direct_gap_eV": 1.29, "density_g_per_cm3": 2.02, "volume_Å3_per_atom": 8.92, "magnetic_order": "ferromagnetic", "kind_of_order_is_decided_in_this_method": false, "net_moment_μB_per_formula_unit": 1.0, "covalent_groups_of_non_metals_per_formula_unit": {"C2H8N2": 2, "H2O": 2, "C5O5": 2}, "dimensions_of_bonding": 1, "is_polar": false, "nearest_neighbours_Å": {"H–O": 0.98, "N–H": 1.02, "H–C": 1.09, "C–O": 1.24, "N–Cu": 2.01, "Zn–O": 2.05}, "neighbours": {"N1 and N2": "2 H at 1.02 Å (107 to 109° apart), 1 C at 1.48 Å and 1 Cu at 2.01 Å (C–N–Cu 108 to 109°)", "H1, H2 and H8": "1 N at 1.02 Å, facing 1 O at 2.06 to 2.16 Å (N–H···O 144 to 157°)", "H3, H4, H9 and H10": "1 C at 1.09 to 1.10 Å", "H5 and H6": "1 O at 0.98 to 0.99 Å, facing 1 O at 1.68 to 1.70 Å (O–H···O 163 to 167°)", "H7": "1 N at 1.02 Å, facing 1 O at 2.27 Å (N–H···O 148°)", "Cu": "4 N at 2.01 Å and 2 O at 2.46 Å [CuN₄O₂ octahedron, uneven bonds, angles 84 to 96°]", "Zn": "6 O (2 at 2.05, 2 at 2.13 and 2 at 2.14 Å) [ZnO₆ octahedron, angles 82 to 98°]", "C1, C2, C4, C5 and C7": "1 O at 1.24 to 1.25 Å and 2 C at 1.46 to 1.48 Å", "C3 and C6": "2 H at 1.09 to 1.10 Å (107 to 109° apart), 1 N at 1.48 Å and 1 C at 1.52 Å (N–C–C 108 to 109°)", "O1 and O4": "1 C at 1.25 Å and 1 Zn at 2.13 to 2.14 Å (C–O–Zn 106 to 107°)", "O2": "1 C at 1.24 Å and 1 Cu at 2.46 Å (C–O–Cu 147°)", "O3": "2 H at 0.98 and 0.99 Å (105° apart) and 1 Zn at 2.05 Å", "O5 and O6": "1 C at 1.24 to 1.25 Å"}, "lowest_mixture_of_other_formulas": [{"formula": "(NH4)4(CO3)(HCO3)2·H2O", "space_group": "Fmm2", "share_of_atoms": 0.356, "formation_energy_eV_per_atom": -0.915, "structure_is_from": "the Materials Project"}, {"formula": "(NH4)2CO3·H2O", "space_group": "Pnma", "share_of_atoms": 0.327, "formation_energy_eV_per_atom": -0.855, "structure_is_from": "OQMD"}, {"formula": "C", "share_of_atoms": 0.202}, {"formula": "ZnCO3", "space_group": "R-3c", "share_of_atoms": 0.096, "formation_energy_eV_per_atom": -1.623, "structure_is_from": "the Materials Project"}, {"formula": "Cu", "share_of_atoms": 0.019}], "energy_above_that_mixture_meV_per_atom": 200}, "structure": {"cell": {"a": 7.045, "b": 8.315, "c": 9.229, "alpha": 102.93, "beta": 105.85, "gamma": 108.4}, "sites": [["N", "2i", -0.005, 0.7505, 0.9555], ["N", "2i", 0.3148, 0.1204, 0.0401], ["H", "2i", -0.0056, 0.7068, 0.8427], ["H", "2i", 0.1284, 0.7522, 0.0353], ["H", "2i", 0.179, 0.3493, 0.9107], ["H", "2i", 0.2464, 0.5116, 0.099], ["H", "2i", 0.2698, 0.3685, 0.4343], ["H", "2i", 0.3233, 0.5516, 0.4033], ["H", "2i", 0.3333, 0.0908, 0.933], ["H", "2i", 0.4067, 0.0742, 0.1118], ["H", "2i", 0.4235, 0.3481, 0.2401], ["H", "2i", 0.5342, 0.3913, 0.0966], ["Cu", "1a", 0, 0, 0], ["Zn", "1g", 0, 0.5, 0.5], ["C", "2i", 0.1054, 0.8215, 0.4388], ["C", "2i", 0.1515, 0.986, 0.3973], ["C", "2i", 0.2054, 0.3695, 0.0368], ["C", "2i", 0.2575, 0.8635, 0.5987], ["C", "2i", 0.3434, 0.1263, 0.5329], ["C", "2i", 0.3866, 0.3172, 0.112], ["C", "2i", 0.4074, 0.0522, 0.6596], ["O", "2i", 0.0403, 0.3326, 0.6401], ["O", "2i", 0.0504, 0.0098, 0.2772], ["O", "2i", 0.2018, 0.4443, 0.392], ["O", "2i", 0.2505, 0.7497, 0.6682], ["O", "2i", 0.43, 0.2842, 0.5379], ["O", "2i", 0.4454, 0.8664, 0.2065]], "relaxed_in": "r²SCAN+rVV10", "before_relaxation": {"source": "a measured one from the Crystallography Open Database", "space_group": "P-1", "cell": {"a": 7.219, "b": 8.464, "c": 9.364, "alpha": 101.24, "beta": 106.89, "gamma": 110.01}, "sites": [["N", "2i", 0.003, 0.759, 0.9535], ["N", "2i", 0.3104, 0.1349, 0.042], ["H", "2i", 0.0055, 0.7251, 0.8571], ["H", "2i", 0.1204, 0.7631, 0.0252], ["H", "2i", 0.1709, 0.3604, 0.9313], ["H", "2i", 0.2214, 0.4895, 0.0973], ["H", "2i", 0.257, 0.379, 0.458], ["H", "2i", 0.311, 0.553, 0.41], ["H", "2i", 0.3307, 0.1157, 0.9509], ["H", "2i", 0.3907, 0.0974, 0.1076], ["H", "2i", 0.4103, 0.3542, 0.2267], ["H", "2i", 0.4985, 0.3951, 0.0967], ["Cu", "1a", 0, 0, 0], ["Zn", "1g", 0, 0.5, 0.5], ["C", "2i", 0.1134, 0.8229, 0.4444], ["C", "2i", 0.1608, 0.9867, 0.4041], ["C", "2i", 0.1913, 0.369, 0.0401], ["C", "2i", 0.2612, 0.8644, 0.604], ["C", "2i", 0.3449, 0.1269, 0.5411], ["C", "2i", 0.3738, 0.3254, 0.1138], ["C", "2i", 0.4073, 0.0528, 0.6669], ["O", "2i", 0.0282, 0.3311, 0.6364], ["O", "2i", 0.0648, 0.0077, 0.2815], ["O", "2i", 0.2022, 0.4462, 0.4029], ["O", "2i", 0.2532, 0.7487, 0.6709], ["O", "2i", 0.43, 0.2841, 0.5481], ["O", "2i", 0.4496, 0.8671, 0.2003]]}}, "measured": ["Measured at 295 K: a = 7.219 Å, b = 8.464 Å, c = 9.364 Å, α = 101.24°, β = 106.89° and γ = 110.01° (Wang et al., Crystal Growth & Design, 2009; COD 4509086). The relaxed volume is 4.5% smaller. In the measured cell, the relaxed fractional coordinates put every atom but H within 0.14 Å of its measured place, and every H within 0.28 Å. A measured place of H is often rough, above all where it was found with X-rays, which hardly see H and put it too near the atom that it is bonded to."], "notes_on_the_results": {"notes": ["DFT reaches this structure both by itself and after a learned potential has taken the relaxation's first steps. No distortion of lower symmetry was looked for, except any that an order of spins or orbitals brings, so the crystal may be unstable against one.", "The strongest bonds, judged by their lengths, form chains, and the shortest contact between those is H–O at 1.68 Å. Between atoms other than H it is O–O at 2.64 Å.", "The formation energy is relative to N₂ molecules, H₂ molecules, fcc Cu, hcp Zn, graphite and O₂ molecules.", "The magnetic order is undecided, since the lowest states are too close to rank with confidence. The spins lie 7.0 Å or more apart and hardly couple, so they would be paramagnetic at all but the lowest temperatures.", "The band gap is direct, at a point near k = (−0.32, 0.06, 0.41). Both edges of the gap belong to the majority spin. The valence bands are as high at the zone-boundary point k = (0.5, 0, 0), to within 0.01 eV. Here k is in the reciprocal axes of the conventional cell."]}, "run_times": {"relaxation_and_ground_state": ["The learned potential PET-MAD, first guess at the structure, which DFT may not use (52 atoms): 37 s on 4 vCPUs (AMD EPYC).", "r²SCAN+rVV10 single point, 17 runs: from 10 s (52 atoms, 18 k-points, light settings) to 25 s (52 atoms, 24 k-points, spin-polarised) on 16 vCPUs (AMD EPYC), summing to 4.5 min.", "r²SCAN+rVV10 relaxation, 5 runs (spin-polarised): from 26 s (52 atoms, 12 k-points, 8 steps) to 1.8 min (104 atoms, 48 k-points, 2 steps) on 16 vCPUs (AMD EPYC), summing to 5.0 min.", "r²SCAN+rVV10 single point with band energies, 3 runs (52 atoms, 96 k-points, spin-polarised): from 50 s (bands at 15 k-points) to 69 s (bands at 107 k-points) on 16 vCPUs (AMD EPYC), summing to 3.0 min.", "Together these used 3.4 vCPU-hours."]}}